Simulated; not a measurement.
{"formula": "Ni3Cu", "space_group": "I4/mmm", "property": "plasma frequency and Fermi velocity", "method": {"name": "r²SCAN", "program": "The DFT code and BoltzTraP2 26.3.1", "known_error": "In our tests on 28 metals, its plasma frequencies missed the measured ones by 13% in the median and were mostly too high, most of all in the magnets Fe and FeSn, at 1.7 and 2.6 times the measured."}, "notes": ["BoltzTraP2 interpolated the bands from 399 irreducible k-points. The sums over the Fermi surface are at 300 K, without spin–orbit coupling. The plasma frequency is Drude's, unscreened. All electrons are taken to have one mean free path λ, which isn't calculated. Correlations that make electrons heavier are left out.", "These are the figures of the magnetic order that is given, and can change much with that order.", "The remaining notes are on the crystal's structure and ground state.", "r²SCAN can give a metal moments that are too large, or that the real one lacks, and can choose the wrong order."], "caution": "The crystal's structure or ground state is in some doubt; see the notes after the results.", "structure": {"cell": {"a": 3.507, "c": 6.966}, "sites": [["Ni", "2a", 0, 0, 0], ["Ni", "4d", 0, 0.5, 0.25], ["Cu", "2b", 0, 0, 0.5]], "relaxed_in": "r²SCAN", "starting_structure": "a calculated one from the Materials Project"}, "values": {"plasma_frequency_eV": 5.9, "rms_fermi_velocity_1e5_m_per_s": 4.04, "resistivity_times_mean_free_path_1e-16_ohm_m2": 8.2, "lowest_plasma_frequency_eV": 5.8, "highest_plasma_frequency_eV": 5.96, "resistivity_times_mean_free_path_along_best_axis_1e-16_ohm_m2": 7.78, "resistivity_times_mean_free_path_along_worst_axis_1e-16_ohm_m2": 9.21, "spin_polarisation_of_current_percent": 60}, "ground_state": {"method": "r²SCAN", "program": "dft", "energy_above_hull_meV_per_atom": 41, "magnetic_order": "ferromagnetic"}, "notes_on_the_results": {"notes": ["The plasma frequency is 5.96 eV in the ab plane and 5.80 along c, with a root mean square of 5.90.", "The resistivity times λ is 7.78 × 10⁻¹⁶ Ω m² in the ab plane and 9.21 along c, with a harmonic mean of 8.20.", "The mean plasma frequency is 5.27 eV for the majority spin and 2.66 eV for the minority spin, which add in squares. In these sums the two spins have 0.15 and 0.72 states per eV and atom, with root-mean-square velocities of 8.66 and 2.00 × 10⁵ m/s. With one relaxation time, the current's spin polarisation is 60%, in favour of the majority spin.", "The remaining notes are on the crystal's structure and ground state.", "Another structure of this formula, one from Alexandria in space group R-3m, lies 15 meV per atom below the crystal."]}, "run_times": {"this_property": ["r²SCAN single point with band energies (4 atoms, 4,800 k-points, bands at 183 k-points, spin-polarised): 35 s on 4 vCPUs (AMD EPYC).", "r²SCAN single point with band energies, 2 runs (4 atoms, 4,800 k-points, spin-polarised): 12 s (bands at 399 k-points) and 13 s (bands at 320 k-points) on 16 vCPUs (AMD EPYC).", "BoltzTraP2, band interpolation and Boltzmann transport, 2 runs (4 atoms, 11 bands): 23 s (183 irreducible k-points) and 26 s (399 irreducible k-points) on 4 vCPUs (AMD EPYC).", "Together these used 12 vCPU-minutes."]}}